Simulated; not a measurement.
{"fragment": "I", "formula": "I", "face": "CoSi₂(110)", "about": "Part of a network of reactions for the thermal atomic layer deposition of CoSi2 on itself. The slab was cut from the crystal at rev-vdW-DF2's lattice (a = 5.349 Å), and is 7.6 Å thick, with its lowest 60% of atoms held and Co and Si outermost. In rev-vdW-DF2 its surface energy is 16% above that of the lowest face that was tried, (111), at chemical potentials midway between those of the film's equilibria with its two neighbouring solids. In rev-vdW-DF2's tests of this slab with Cl, CO and an adatom, a finer k-mesh than the energies' moved an energy of adsorption by up to 0.03 eV (1.8%), a wider cell (where the site was the same) by 0.02 eV (1.3%), and more held layers by 0.03 eV (1.8%), where the percentages are of those energies' mean size.", "method": "Plane-wave PAW DFT. rev-vdW-DF2 made the structures and vibrations, from starts that learned potentials proposed, and r²SCAN+rVV10, optB88-vdW and RPBE are single points on those structures. optB88-vdW is close kin to rev-vdW-DF2, so their agreement shows little, and RPBE has no dispersion, so it binds large fragments too weakly. A star marks what is adsorbed. Each fragment is alone in its cell on a clean face, where a film that grows is crowded and rough. Energies are electronic, with no zero-point energy unless they say so. The slab is Co30Si60, with its lowest 54 atoms held, in a cell of 1.21 nm² by 22.5 Å, with a dipole correction. Its k-mesh is 2×2 shifted for structures and 3×3 shifted for energies, which are extrapolated from a Gaussian smearing of 0.2 eV. Each energy had a search for lower electronic states. rev-vdW-DF2's also tested for a magnet, and the other methods have spin only where it found one. Free molecules and solids were relaxed in rev-vdW-DF2 too, in cells and meshes of their own, and each method has one cutoff for them and the slab. Atoms count as bonded within 1.22 times the sum of their covalent radii plus 0.1 Å, and hollows of different stacking aren't told apart. Wavenumbers are with the slab held still, so by the reduced mass the stretch of a bond to one of its atoms is too low, by up to about half where that atom is much the lighter.", "search": "The learned potential PET-MAD relaxed 32 starts, which were made by docking it at random sites. Another learned potential relaxed 48 more starts. DFT relaxed 4 of the proposed structures.", "known_errors": ["Against 9 binding energies of H, O and small molecules on Ru, Rh and Ir, derived from measurements, the mean absolute error was 0.33 eV (29% of the mean size) in rev-vdW-DF2, 0.49 (43%) in r²SCAN+rVV10, 0.33 (29%) in optB88-vdW and 0.29 (25%) in RPBE. In rev-vdW-DF2, all of them were too strong. RPBE's error is mostly that of NH₃ and two alkanes, which it binds too weakly or not at all. In rev-vdW-DF2, 7 differences between them of over 0.2 eV (0.61 on average) were 25% off, and 100% had the right sign. So rev-vdW-DF2 missed our pass mark (0.2 eV and 25%, with differences under 50% off and 85% right in sign). Trends between faces are barely tested. No measured case had a halogen, a precursor or a large ligand, or was on Mo or a compound.", "A random 75 early fragments were searched again, about three times as hard and from another seed. In rev-vdW-DF2 that found a state over 0.1 eV lower (3% of a mean formation energy) in 6 of them, by at most 0.8 eV. The larger ones among them had had about 50 to 65 starts on PET-MAD, where later ones have 112."], "adsorption_energy_eV": {"reaction": "I(g) → I*", "unpaired_electrons_in_the_gas": 1, "rev-vdW-DF2": -2.63, "r²SCAN+rVV10": -2.8, "optB88-vdW": -2.58, "RPBE": -2.05, "range": "0.75 eV, 30% of their mean size (0.22 eV without RPBE)", "signs": "agree"}, "formation_energy_eV": {"reaction": "HI(g) → I* + 0.5 H2(g)", "rev-vdW-DF2": -1.51, "r²SCAN+rVV10": -1.71, "optB88-vdW": -1.51, "RPBE": -1.01, "range": "0.70 eV, 49% of their mean size (0.20 eV without RPBE)", "signs": "agree"}, "desorption": {"about": "Whole, by detailed balance with an ideal gas, assuming that every collision sticks with no barrier, on 15 sites a nm². It may react sooner. The adsorbate's atoms vibrate harmonically on a rigid slab, with imaginary modes and those under 50 cm⁻¹ raised to that, which understates the entropy of what is loosely bound.", "°C": [200, 300, 400], "rev-vdW-DF2_zero_point_change_on_adsorbing_eV": 0.01, "free_energy_of_adsorption_at_10_Pa_eV": {"rev-vdW-DF2": [-1.65, -1.45, -1.24], "r²SCAN+rVV10": [-1.81, -1.61, -1.41], "optB88-vdW": [-1.6, -1.4, -1.2], "RPBE": [-1.06, -0.86, -0.66]}, "log10_rate_constant_per_s": {"rev-vdW-DF2": [-13.7, -8.9, -5.5], "r²SCAN+rVV10": [-15.5, -10.4, -6.8], "optB88-vdW": [-13.2, -8.5, -5.2], "RPBE": [-7.5, -3.7, -1.1], "range": [8.0, 6.7, 5.7], "range_without_RPBE": [2.3, 1.9, 1.6]}}, "in_rev-vdW-DF2": {"bonded": "I to 1 Co and 1 Si", "bonds_to_the_slab_Å": {"I1–Co(s)": [2.65], "I1–Si(s)": [2.7]}, "bader_charge_e": -0.28, "work_function_eV": {"clean": 5.09, "with_it": 5.0}, "d_band_centre_of_the_bonded_atoms_when_clean_eV": -1.17, "largest_move_of_a_slab_atom_Å": 0.16, "wavenumbers_cm-1": "34 53 111", "poses_and_their_eV_above_it_on_the_structures_mesh": [["I to 1 Co and 1 Si", 0.0], ["I to 2 Si", 0.16]], "structure_Å": "I1 0.00 0.00 2.15; Co(s) -1.24 -1.00 0.03; Si(s) -0.78 1.30 -0.09"}, "run_times": ["a search for a fragment's poses with the learned potential PET-MAD (91 atoms): 84 s on 16 vCPUs (AMD EPYC).", "relaxations with a learned potential, and not DFT (91 atoms): 3 s on one shared H100.", "rev-vdW-DF2 relaxation of a slab, 5 runs (90 to 91 atoms): 25 to 124 s each on 16 vCPUs (AMD EPYC).", "rev-vdW-DF2 single point on a slab, with a search for lower electronic states, 3 runs (90 to 91 atoms): 28 to 221 s each on 16 vCPUs (AMD EPYC).", "r²SCAN+rVV10 single point on a slab, with a search for lower electronic states, 2 runs (90 to 91 atoms): 162 to 234 s each on 16 vCPUs (Intel Xeon).", "optB88-vdW single point on a slab, with a search for lower electronic states, 2 runs (90 to 91 atoms): 46 to 79 s each on 16 vCPUs (Intel Xeon).", "RPBE single point on a slab, with a search for lower electronic states, 2 runs (90 to 91 atoms): 50 to 62 s each on 16 vCPUs (Intel Xeon).", "rev-vdW-DF2 force constants of an adsorbate by finite differences in the DFT code (91 atoms): 81 s on 16 vCPUs (AMD EPYC)."]}